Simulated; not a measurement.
{"formula": "CaMg2N2", "space_group": "P-3m1", "property": "lattice thermal conductivity", "of": {"temperature_K": 300}, "method": {"name": "the phonons' Boltzmann equation with three-phonon, four-phonon and isotope scattering, and wave-like tunnelling between branches, on forces from r²SCAN", "program": "The DFT code, phono3py 4.13 and FourPhonon 1.3, with our own scripts for the force constants", "known_error": "In our test of r²SCAN near 300 K on 44 crystals that are bonded in three dimensions, it lay typically 13% above single crystals' measured values and 50% above polycrystals', and one in ten was off by a factor of 2."}, "notes": ["The crystal is taken as perfectly ordered, and any mixing of its elements on one kind of site, as in a solid solution, would usually lower the conductivity, and greatly if their masses differ widely.", "The conductivity is a mean over directions, for the perfect lattice as it is at 0 K, whether or not that survives to this temperature.", "The force constants were fitted to the forces in 114 randomly displaced supercells, with Born charges found by perturbation theory with r²SCAN.", "The strongest bonds set the cubic forces' share, which says little of a loosely held atom.", "The carriers' medians are weighted by the heat that each mode carries, and that of the free path needn't be the product of the other two. These medians follow whichever modes still carry the heat, so more scattering can raise them.", "Branches are counted from the lowest at each wavevector.", "The phonons' mesh has 2,601 wavevectors, and a listed mode's share of the heat is that of all its equivalent wavevectors together. The modes nearest Γ also stand for the longer waves that the mesh misses, so their shares, and those of the lowest frequencies, depend on the mesh.", "Tunnelling between branches is in the conductivity, and is left out of the shares of the heat and of the medians.", "The grains' walls are taken to scatter every phonon. The values by axis within one grain have the bulk crystal's tunnelling.", "Wavevectors q are in the reciprocal axes of the conventional cell.", "The remaining notes are on the crystal's structure and ground state.", "The gap in r²SCAN is typically 20 to 30% too narrow, by our tests."], "structure": {"cell": {"a": 3.53, "c": 6.056}, "sites": [["Ca", "1a", 0, 0, 0], ["Mg", "2d", "1/3", "2/3", 0.3598], ["N", "2d", "1/3", "2/3", 0.7331]], "relaxed_in": "r²SCAN", "starting_structure": "a calculated one from the Materials Project"}, "values": {"conductivity_W_per_m_K": 15, "conductivity_by_axis_W_per_m_K": {"a": 16, "b": 16, "c": 13}, "isotopically_pure_conductivity_W_per_m_K": 16, "conductivity_in_100_nm_grains_W_per_m_K": 10, "conductivity_by_axis_within_one_100_nm_grain_W_per_m_K": {"a": 11, "b": 11, "c": 9.3}, "frequency_below_which_heat_is_carried_in_100_nm_grains_cm-1": {"50%": 166, "90%": 376}, "percent_of_heat_by_the_lowest_three_branches_in_100_nm_grains": 59, "lattice_thermal_diffusivity_mm2_per_s": 6.1, "isochoric_heat_capacity_MJ_per_m3_K": 2.48, "heat_carriers": {"median_free_path_nm": 26, "median_speed_km_per_s": 5.3, "median_lifetime_ps": 4.9, "percent_of_heat_capacity_that_carries_half_the_heat": 1.7}, "frequency_below_which_heat_is_carried_cm-1": {"50%": 134, "90%": 324}, "percent_of_heat_by_frequency_cm-1": {"0 to 50": 10, "50 to 100": 27, "100 to 150": 22, "150 to 200": 14, "200 to 250": 10, "250 to 300": 6, "300 to 350": 3, "350 to 400": 3, "400 to 450": 3, "over 450": 3}, "percent_of_heat_by_branch": {"1": 18, "2": 25, "3": 28, "4": 9, "5": 6, "6": 3, "7 to 15": 12}, "modes_that_carry_the_most_heat": [{"branch": 3, "at": "q = (1/17, 0, 0)", "equivalent_wavevectors": 6, "frequency_cm-1": 58, "speed_km_per_s": 9.2, "lifetime_ps": 52, "percent_of_heat": 7.7}, {"branch": 1, "at": "q = (1/17, 0, 0)", "equivalent_wavevectors": 6, "frequency_cm-1": 34, "speed_km_per_s": 5.5, "lifetime_ps": 66, "percent_of_heat": 3.6}, {"branch": 2, "at": "q = (1/17, 0, 1/9)", "equivalent_wavevectors": 6, "frequency_cm-1": 56, "speed_km_per_s": 6.2, "lifetime_ps": 36, "percent_of_heat": 2.2}, {"branch": 3, "at": "q = (0, 1/17, 1/9)", "equivalent_wavevectors": 6, "frequency_cm-1": 83, "speed_km_per_s": 9.3, "lifetime_ps": 14, "percent_of_heat": 1.9}, {"branch": 3, "at": "q = (1/17, 1/17, 1/9)", "equivalent_wavevectors": 12, "frequency_cm-1": 112, "speed_km_per_s": 8.8, "lifetime_ps": 8.3, "percent_of_heat": 1.6}, {"branch": 2, "at": "q = (1/17, 1/17, 1/9)", "equivalent_wavevectors": 12, "frequency_cm-1": 68, "speed_km_per_s": 6.2, "lifetime_ps": 16, "percent_of_heat": 1.5}, {"branch": 1, "at": "q = (1/17, 0, 1/9)", "equivalent_wavevectors": 6, "frequency_cm-1": 45, "speed_km_per_s": 5.4, "lifetime_ps": 30, "percent_of_heat": 1.3}, {"branch": 2, "at": "q = (1/17, 0, 0)", "equivalent_wavevectors": 6, "frequency_cm-1": 35, "speed_km_per_s": 5.8, "lifetime_ps": 22, "percent_of_heat": 1.3}], "heat_capacity_weighted_anharmonic_linewidth_percent_of_frequency": 1.6, "cubic_forces_at_classical_thermal_displacements_percent_of_harmonic": 15, "four_phonon_percent_of_heat_carrying_phonons_scattering": 7, "tunnelling_percent_of_conductivity": 2}, "ground_state": {"method": "r²SCAN", "program": "dft", "energy_above_hull_meV_per_atom": 0, "magnetic_order": "none"}, "notes_on_the_results": {"notes": ["The conductivity would be 7% higher without four-phonon scattering, and unchanged in the relaxation-time approximation.", "Our own correction for the longest sound waves, which phono3py's mesh samples poorly, gives 10% of the conductivity.", "Tunnelling isn't calculated again for the mean values without four-phonon scattering, with one isotope of each element and in grains, but is held at 0.31 W/(m K).", "By the fitted force constants, the lowest optical mode at Γ is 188 cm⁻¹, moving the atoms mostly perpendicular to c, with 66% of its kinetic energy on Ca, 22% on Mg and 12% on N; and the lowest mode of the waves that double the cell, at L, is 134 cm⁻¹, moving the atoms mostly perpendicular to c, with 59% of its kinetic energy on Ca and 31% on Mg.", "A separate calculation of its harmonic spectrum, by frozen waves, found no imaginary mode at its own wavevectors."]}, "run_times": {"this_property": ["Drawing of randomly displaced supercells: 1 s on 4 vCPUs (AMD EPYC).", "r²SCAN single point, 118 runs: from 4 s (20 atoms, 2×2×2 k-mesh) to 14 s (30 atoms, 18 k-points) on 4 vCPUs (AMD EPYC), summing to 15 min.", "r²SCAN DFPT permittivity and Born charges with their ground state (5 atoms, 288 k-points, further k-points of its own for the field's response): 12 s on 4 vCPUs (AMD EPYC).", "phono3py and FourPhonon, phonon Boltzmann transport with three-phonon scattering and randomly sampled four-phonon processes, after a fit of force constants to given forces (5 atoms, 2,601 three-phonon q-points): 3.1 min on 16 vCPUs (AMD EPYC).", "Together these used 1.8 vCPU-hours."]}}